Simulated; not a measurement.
{"step": "Ru(tmm)(CO)3* → Ru(CH2C(CH)CH2)(CO)3* + H*", "covered_by": "NH*, 12 in the cell, or 7.5 a nm²", "abbreviations": {"tmm": "trimethylenemethane, C4H6"}, "face": "Ru(0001)", "about": "Part of a network of reactions for the thermal atomic layer deposition of Ru on itself. The slab was cut from the crystal at rev-vdW-DF2's lattice (a = 2.711, c = 4.276 Å), and is 6.4 Å thick, with its lowest 50% of atoms held. In rev-vdW-DF2's tests of this slab with Cl, CO and an adatom, a finer k-mesh than the energies' moved an energy of adsorption by up to 0.01 eV (0.5%), a wider cell (where the site was the same) by 0.01 eV (0.6%), and more held layers by 0.07 eV (3.3%), where the percentages are of those energies' mean size.", "method": "Plane-wave PAW DFT in our DFT code. rev-vdW-DF2 made the structures and vibrations, from starts that learned potentials proposed, and r²SCAN+rVV10, optB88-vdW and RPBE are single points on those structures. optB88-vdW is close kin to rev-vdW-DF2, so their agreement shows little. RPBE has no dispersion, so it binds large fragments too weakly, to the slab and to each other. A star marks what is adsorbed. Energies are electronic, with no zero-point energy unless they say so. PET-MAD ran with D3 dispersion. The slab is Ru100, with its lowest 50 atoms held, in a cell of 1.59 nm² by 25 Å, with a dipole correction. Its k-mesh is 2×2 shifted for structures and 3×3 shifted for energies, which are extrapolated from a Gaussian smearing of 0.2 eV. Each energy had a search for lower electronic states. rev-vdW-DF2's also tested for a magnet, and the other methods have spin only where it found one. In a bond or a structure the slab's atoms are marked (s) and the layer's (l), and z is from the slab's highest atom under the layer alone. Atoms count as bonded within 1.22 times the sum of their covalent radii plus 0.1 Å, and hollows of different stacking aren't told apart. Wavenumbers are with the slab held still, so by the reduced mass the stretch of a bond to one of its atoms is too low, by up to about half where that atom is much the lighter. The layer is held still too, so the stretch of a heavy atom's bond to one of its light atoms can be several times too low. The layer's copies are spectators, and whatever the equation names is added to them. Every structure has that same count, which stay whole on the slab but are arranged anew, and its energy is taken against the layer alone, as its own search arranged it, which needn't be the lowest way. What is added can squeeze the spectators into the rest of a small cell, which can cost more than on a wide face at this coverage. Only a metal atom that is added, bare or in a complex, may bond to spectators, and not if one of its ligands is their like. Any other bond to one counts as another species, and so as another step. Whether such a layer would form, or last at a process's temperature, isn't tested here. Each reactant and product is at its lowest found, in a cell of its own with the whole layer. But Ru(tmm)(CO)3* was sought by landing the free molecule, so a lower form may lie behind a barrier. A path may pass through such a form, and the values still count from the given one.", "the_layer_alone_in_rev-vdW-DF2": {"copies_by_their_bonds": {"N to 3 Ru": 12}}, "search": "The learned potential PET-MAD began 18 scans and 40 guesses with the bonds half made, tried tops in 80 further arrangements of the spectators, and refined the lowest. DFT tried 2 of its lowest paths, and a lower one may exist. Moves between sites, of the spectators too, are taken to be faster than the step.", "known_errors": ["Against 15 barriers of small molecules on Ru, Rh, Ir and NiAl, derived from measurements (three are those of functionals that match molecular beams, one of them RPBE), the mean absolute error was 0.41 eV (46% of the mean size) in rev-vdW-DF2, 0.50 (55%) in r²SCAN+rVV10, 0.35 (39%) in optB88-vdW and 0.16 (18%) in RPBE. On average rev-vdW-DF2 put the 7 from the gas 0.56 eV (77%) too low, the 5 splittings on the surface 0.29 eV (31%) too low and the 3 recombinations 0.28 eV (22%) too high. In rev-vdW-DF2, 29 differences between them of over 0.2 eV (0.87 on average) were 58% off, and 86% had the right sign. So rev-vdW-DF2 missed our pass mark (0.2 eV and 25%, with differences under 50% off and 85% right in sign). RPBE met it. Trends between faces are barely tested. No measured case had a halogen, a precursor or a large ligand, or was on Mo or a silicide.", "In all 26 whole reactions that were checked against tabulated enthalpies (of metal halides, carbonyls and RuO₄), all four methods put the way from the gaseous precursor to the film too far uphill, by a mean 1.6 to 1.9 eV a molecule (47% to 57% of the mean size). Their spread doesn't show this error, and how it's shared among the steps is unknown.", "That check is of clean faces. Among spectators only two values were checked, water's binding among O on Ru and CO's barrier to burning among O on Rh (with 0.44 of a layer, against the measured 0.5), and the mean absolute error was 0.18 eV (20% of the mean size) in rev-vdW-DF2, 0.33 (37%) in r²SCAN+rVV10, 0.18 (21%) in optB88-vdW and 0.27 (30%) in RPBE. These are too few for a pass.", "A lower arrangement may exist. A fragment that is no step's reactant has seldom had such a start.", "Of 161 random states and tops on covered faces, a search twice as long from another seed found one lower by over 0.1 eV for 29 (18%), by 1.12 eV at most, and only a higher one for 25. It found one for 1 of the 2 that had none.", "In 14 random cases with no spin in the narrower cells, VASP's r²SCAN+rVV10 gave the saddles' heights over their two ends within 0.008 eV of this program's on average (1.0% of their mean size), and 0.04 eV at worst."], "outcome": "The top is a saddle that was converged on DFT's forces, with a negative curvature along its mode. DFT relaxations from its two sides gave the structures before and after it. Those could stop at 0.05 eV/Å, so either may be a shelf and no true minimum.", "top_above_the_reactants_eV": {"covered": {"rev-vdW-DF2": 0.42, "r²SCAN+rVV10": 0.47, "optB88-vdW": 0.47, "RPBE": 0.5, "range": "0.08 eV, 17% of their mean size (0.05 eV without RPBE)"}, "clean": {"rev-vdW-DF2": 0.36, "r²SCAN+rVV10": 0.38, "optB88-vdW": 0.49, "RPBE": 0.59}}, "top_above_the_free_molecule_eV": {"covered": {"rev-vdW-DF2": -2.23, "r²SCAN+rVV10": -2.85, "optB88-vdW": -1.92, "RPBE": 0.82, "range": "3.67 eV, 188% of their mean size (0.93 eV without RPBE)", "signs": "differ, but only by RPBE's"}, "clean": {"rev-vdW-DF2": -3.04, "r²SCAN+rVV10": -3.62, "optB88-vdW": -2.73, "RPBE": -0.48}}, "rise_of_the_top_from_the_clean_face_eV": {"rev-vdW-DF2": 0.8, "r²SCAN+rVV10": 0.77, "optB88-vdW": 0.81, "RPBE": 1.3, "range": "0.53 eV, 58% of their mean size (0.04 eV without RPBE)", "signs": "agree"}, "entrance": "PET-MAD pressed the molecule through the layer onto the slab and lifted it off in several ways, and DFT relaxed only the highest point of the lowest one or two, with the height of its centre held and springs that keep its bonds from stretching far, which can raise it. A point whose layer then moved by over 0.8 Å is passed over, so the easiest way in may be lower. It lay 4.4 Å from the slab, and at -0.22 eV against the free molecule in rev-vdW-DF2. So no clear barrier over the gas was seen, but the potential may hide one further in.", "rates": {"about": "By transition-state theory, at kT/h over the highest in free energy of the top and the two sides, with no tunnelling, diffusion or count of equivalent paths. Where two fragments meet, a constant is per site, and is to be multiplied by both coverages. The adsorbate's atoms vibrate harmonically on a rigid slab, with imaginary modes and those under 50 cm⁻¹ raised to that, which understates the entropy of what is loosely bound. They leave out the layer's own vibrations and the entropy of its arrangements. The products apart have no energy here, so no rise to them is counted.", "°C": [200, 300, 400], "forward": {"rev-vdW-DF2_zero_point_change_to_the_top_eV": -0.11, "rev-vdW-DF2_prefactor_over_the_top_at_300_°C_per_s": "7.4e+12", "log10_rate_constant_per_s": {"rev-vdW-DF2": [9.6, 10.2, 10.6], "r²SCAN+rVV10": [9.0, 9.7, 10.3], "optB88-vdW": [9.0, 9.7, 10.2], "RPBE": [8.6, 9.4, 10.0], "range": [1.0, 0.8, 0.6], "range_without_RPBE": [0.6, 0.5, 0.4]}}, "from_the_gas": {"about": "Of an ideal gas that is trapped at every collision, and then either leaves or takes this step, on 15 sites a nm². It assumes a free way to where the path begins, which may be a ready hole in the layer, so the real chance may be orders of magnitude lower.", "collisions_per_site_and_s_at_10_Pa": [5200.0, 4700.0, 4400.0], "log10_chance_per_collision_if_the_way_in_is_free": {"rev-vdW-DF2": [0.0, 0.0, 0.0], "r²SCAN+rVV10": [0.0, 0.0, 0.0], "optB88-vdW": [0.0, 0.0, 0.0], "RPBE": [-14.4, -13.1, -12.1], "range": [14.4, 13.1, 12.1], "range_without_RPBE": [0.0, 0.0, 0.0]}}}, "in_rev-vdW-DF2": {"apart": {"Ru(tmm)(CO)3*": "Ru to 3 Ru; C to 2 Ru; H to 1 Ru; C to 3 Ru (×2); O to 1 Ru (×2)"}, "along_the_path": {"before": {"eV_against_the_top_on_the_structures_mesh": -0.42, "parting_C9–H11_Å": 1.16, "bonded": "Ru to 3 Ru; C to 2 Ru; H to 1 Ru; C to 3 Ru (×2); O to 1 Ru (×2)"}, "top": {"eV_against_the_top_on_the_structures_mesh": 0.0, "parting_C9–H11_Å": 1.73, "bonded": "Ru to 3 Ru; C to 2 Ru; H to 1 Ru; C to 3 Ru (×2); O to 1 Ru (×2)"}, "after": {"eV_against_the_top_on_the_structures_mesh": -0.05, "parting_C9–H11_Å": 2.15, "bonded": "Ru to 3 Ru; C to 2 Ru; H to 1 Ru; C to 3 Ru (×2); O to 1 Ru (×2)"}}, "at_the_top": {"bonds_to_the_slab_Å": {"Ru1–Ru(s)": [2.73, 2.78, 2.81], "C9–Ru(s)": [2.12, 2.12], "H11–Ru(s)": [1.62], "C14–Ru(s)": [2.12, 2.18, 2.29], "O15–Ru(s)": [2.18], "C16–Ru(s)": [2.11, 2.25, 2.4], "O17–Ru(s)": [2.18]}, "own_bonds_Å": {"Ru1–C2": 2.29, "Ru1–C5": 2.19, "C2–C5": 1.42, "Ru1–C6": 2.26, "C5–C6": 1.44, "C5–C9": 1.5, "Ru1–C12": 1.89, "C12–O13": 1.16, "Ru1–C14": 2.04, "C14–O15": 1.26, "Ru1–C16": 1.97, "C16–O17": 1.25}, "bader_charge_e": -1.47, "bader_charges_e": {"Ru1": 0.68, "C2": -0.13, "C5": -0.07, "C6": -0.16, "C9": -0.26, "C12": 0.92, "O13": -1.14, "C14": 0.36, "O15": -1.09, "C16": 0.43, "O17": -1.08}, "work_function_eV": {"the_layer_alone": 3.21, "with_it": 3.62}, "wavenumbers_cm-1": "563i 51 59 101 108 133 147 171 197 241 265 285 318 321 352 372 395 401 423 435 464 471 485 498 519 543 572 583 648 742 792 868 869 908 919 955 1008 1155 1278 1311 1375 1425 1443 1446 1946 1969 2838 3020 3023 3104 3115", "to_the_nearest_spectators_Å": ["H11–N(l) 2.60", "H10–N(l) 2.61", "C14–N(l) 2.69"], "structure_Å": "Ru1 0.00 0.00 2.28; C2 1.77 1.08 3.24; H3 1.79 0.79 4.29; H4 2.72 1.00 2.69; C5 0.79 1.99 2.76; C6 -0.48 1.89 3.42; H7 -0.52 1.66 4.49; H8 -1.31 2.50 3.04; C9 1.03 2.96 1.65; H10 1.16 3.95 2.12; H11 -0.65 3.31 1.40; C12 -0.25 -0.97 3.89; O13 -0.40 -1.63 4.83; C14 -1.67 -0.90 1.52; O15 -2.68 -1.50 1.99; C16 1.43 -1.12 1.52; O17 2.38 -1.76 2.01; Ru(s) -1.57 0.59 0.02; Ru(s) -0.21 -1.75 0.13; Ru(s) 1.11 0.56 -0.15; Ru(s) -0.18 2.90 -0.10; Ru(s) 2.39 2.88 0.02; Ru(s) -2.99 -1.74 -0.15; Ru(s) 2.50 -1.81 -0.16; N(l) -2.96 4.51 1.30; N(l) -0.23 5.96 1.23; N(l) -3.02 1.39 1.12"}}, "notes": ["In RPBE the reactant lies above the free molecule at this structure, so barriers and rates from that state mean little there."], "doubts": ["Some of these results are doubtful; see the notes after them."], "notes_on_the_results": {"doubts": ["In rev-vdW-DF2 1 of 5 starts of Ru(tmm)(CO)3* on the clean face didn't stay as they were. The lowest of those became Ru(tmm)(CO)2* + CO*, 0.20 eV below the given state, which may be short-lived."]}, "run_times": ["a search for a fragment's layers with the learned potential PET-MAD (162 atoms): 2,599 s on 16 vCPUs (AMD EPYC).", "anneals by molecular dynamics, and relaxations with a learned potential, and not DFT (124 atoms): 93 s on one shared H100.", "relaxations with a learned potential, and not DFT (124 atoms): 1 s on one shared H100.", "rev-vdW-DF2 relaxation of a slab in our DFT code, 4 runs (124 atoms): 105 to 121 s each on 16 vCPUs (AMD EPYC).", "rev-vdW-DF2 single point on a slab in our DFT code, with a search for lower electronic states, 4 runs (124 to 141 atoms): 83 to 1,520 s each on 16 vCPUs (AMD EPYC).", "a search for a fragment's poses with the learned potential PET-MAD (117 atoms): 906 s on 16 vCPUs (AMD EPYC).", "a search for a step's saddles with the learned potential PET-MAD, 2 runs (117 to 141 atoms): 574 to 1,265 s each on 16 vCPUs (AMD EPYC).", "a search for a fragment's poses among spectators with the learned potential PET-MAD (141 atoms): 1,726 s on 16 vCPUs (Intel Xeon).", "rev-vdW-DF2 search for a saddle and its ends in our DFT code, with the learned potential PET-MAD choosing the steps (141 atoms): 1,217 s on 16 vCPUs (AMD EPYC).", "r²SCAN+rVV10 single point on a slab in our DFT code, with a search for lower electronic states, 2 runs (124 to 141 atoms): 439 to 944 s each on 16 vCPUs (AMD EPYC, Intel Xeon).", "optB88-vdW single point on a slab in our DFT code, with a search for lower electronic states, 2 runs (124 to 141 atoms): 150 to 197 s each on 16 vCPUs (AMD EPYC).", "RPBE single point on a slab in our DFT code, with a search for lower electronic states, 2 runs (124 to 141 atoms): 106 to 127 s each on 16 vCPUs (AMD EPYC).", "rev-vdW-DF2 force constants of an adsorbate by finite differences in our DFT code, 3 runs (141 atoms): 1,119 to 1,593 s each on 16 vCPUs (AMD EPYC)."]}